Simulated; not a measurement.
{"formula": "Hf3Se4", "space_group": "P6_3/m", "property": "band gap", "method": {"name": "HSE06, without phonons or spin–orbit coupling, but for the values that name the coupling", "program": "dft", "known_error": "In our tests HSE06 closed several narrow gaps, of up to 0.3 eV, and an optical one of 0.75 eV. A zero can also be false where the real crystal has a lower symmetry."}, "notes": ["The calculation keeps the crystal's symmetry, so it could miss a gap that needs orbitals or charges to order, or atoms to pair."], "caution": "The crystal's structure or ground state is in some doubt; see the notes after the results.", "structure": {"cell": {"a": 10.305, "c": 3.704}, "sites": [["Hf", "6h", 0.4882, 0.1289, 0.25], ["Se", "2c", "1/3", "2/3", 0.25], ["Se", "6h", 0.3494, 0.2978, 0.25]], "relaxed_in": "r²SCAN", "starting_structure": "a guess, made by putting other elements into another crystal's structure, and relaxing or resizing it with learned potentials"}, "values": {"band_gap_eV": 0.0, "band_gap_with_spin_orbit_eV": 0.0}, "ground_state": {"method": "r²SCAN", "program": "dft", "energy_above_hull_meV_per_atom": 43, "band_gap_eV": 0.0, "band_gap_with_spin_orbit_eV": 0.0, "magnetic_order": "none"}, "notes_on_the_results": {"notes": ["When HSE06 is made self-consistent with spin–orbit coupling, any gap is still under 0.05 eV.", "The remaining notes are on the crystal's structure and ground state.", "Learned potentials relaxed some other structures of this formula and put them higher, and DFT didn't calculate them, so one may still be lower."]}, "run_times": {"this_property": ["HSE06 single point with band energies (14 atoms, 72 k-points, bands at 4 k-points): 6.3 min on 16 vCPUs (AMD EPYC).", "HSE06+SOC single point with band energies (14 atoms, 72 k-points, bands at 2 k-points): 2.5 h on 8 vCPUs (AMD EPYC).", "Together these used 21 vCPU-hours."]}}